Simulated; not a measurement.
{"formula": "CaP2S6", "space_group": "C2/c", "property": "effective masses", "method": {"name": "r²SCAN without spin–orbit coupling or phonons, as the bare bands' conductivity masses, averaged over each edge's carriers at 300 K", "program": "The DFT code and BoltzTraP2 26.3.1", "known_error": "In our tests against HSE06 with spin–orbit coupling, r²SCAN's mean masses were 8% off for the electrons of 12 semiconductors and 13% off for the holes of nine, which were mostly too light."}, "notes": ["A carrier's mass is the harmonic mean over directions.", "The distance to the next band is the least at one k-point, among the states within 0.1 eV of the edge.", "Coordinates of k are in the reciprocal axes of the conventional cell.", "The remaining notes are on the crystal's structure and ground state.", "The gap in r²SCAN is typically 20 to 30% too narrow, by our tests."], "values": {"electron_mass_mₑ": 1.8, "electron_masses_by_direction_mₑ": {"at 8° from [101]": 1.3, "at 23° from c": 1.5, "along b": 3.7}, "electron_density_of_states_mass_mₑ": 2.9, "effective_density_of_conduction_states_at_300_K_per_cm3": 1.3e+20, "conduction_bottom_at": "zone-boundary point k = (0, 1, 0)", "distance_to_the_next_conduction_band_eV": 0.12, "hole_mass_mₑ": 1.9, "hole_masses_by_direction_mₑ": {"along [10−1]": 0.86, "at 23° from the normal to the ab plane": 4.1, "along b": 5.4}, "hole_density_of_states_mass_mₑ": 2.4, "effective_density_of_valence_states_at_300_K_per_cm3": 9.3e+19, "valence_top_at": "zone-boundary point k = (0, 1, 0)", "distance_to_the_next_valence_band_eV": 0.07}, "structure": {"cell": {"a": 12.207, "b": 12.173, "c": 5.93, "beta": 103.18}, "sites": [["Ca", "4e", 0, 0.1313, 0.25], ["P", "8f", 0.21, 0.4216, 0.2524], ["S", "8f", 0.1209, 0.0803, 0.6998], ["S", "8f", 0.134, 0.2908, 0.0971], ["S", "8f", 0.1469, 0.434, 0.5568]], "relaxed_in": "r²SCAN", "starting_structure": "a calculated one from the Alexandria database"}, "ground_state": {"method": "r²SCAN", "program": "dft", "energy_above_hull_meV_per_atom": 90, "magnetic_order": "none"}, "run_times": {"this_property": ["r²SCAN single point with band energies, 6 runs (18 atoms, 24 k-points): from 8 s (bands at 47 k-points) to 30 s (bands at 320 k-points) on 16 vCPUs (AMD EPYC), summing to 1.8 min.", "BoltzTraP2, band interpolation and Boltzmann transport (18 atoms, 8 bands, 600 irreducible k-points): 18 s on 4 vCPUs (Intel Xeon).", "Together these used 30 vCPU-minutes."]}}